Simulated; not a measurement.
{"formula": "C11H15NO2", "space_group": "P2_1", "property": "relaxed structure and formation energy", "method": {"name": "r²SCAN+rVV10", "program": "dft", "known_error": "On molecular and organic crystals with hydrogen in our tests, none with a Hubbard U, it put 14 formation energies 0.1 eV per atom below their measured enthalpies, and made volumes 5% too small, on average. Its competing phases and elements may have used any of our builds. Put on one zero, their energies agreed within 0.13 meV per atom in nine of ten, but about one magnetic run in fifty ended in another state."}, "notes": ["The hull is built from a list of measured and predicted phases of these elements, in the same method. Most of those were relaxed by a learned potential and then loosely by DFT, which in a few left the potential's cell as it was.", "The formation energy leaves out zero-point energy, which matters with so much hydrogen, and in our tests those of compounds rich in N–H bonds lay 0.06 to 0.19 eV per atom below their measured enthalpies.", "The cohesive energy is relative to free atoms, and not to free molecules.", "An organic compound can lie far above the hull and still keep, since its bonds change only over high barriers.", "The groups are judged by their atoms' distances, and leave out bonds to metals.", "A label such as C1 counts that element's sites, in the structure's order.", "The formation energy is relative to graphite, H₂ molecules, O₂ molecules and N₂ molecules.", "Our list of phases has no other structure of this formula, so none was compared.", "In a crystal of molecules, the gap in r²SCAN+rVV10 was typically 35 to 45% narrower than by G₀W₀ in our tests."], "values": {"formation_energy_eV_per_atom": -0.221, "energy_above_hull_meV_per_atom": 141, "cohesive_energy_eV_per_atom": 4.72, "band_gap_eV": 3.41, "gap_is_direct": true, "least_direct_gap_eV": 3.41, "density_g_per_cm3": 1.35, "volume_Å3_per_atom": 8.19, "magnetic_order": "none", "covalent_groups_of_non_metals_per_formula_unit": {"C11H15NO2": 1}, "dimensions_of_bonding": 0, "is_polar": true, "nearest_neighbours_Å": {"H–O": 0.98, "H–N": 1.01, "C–H": 1.08, "C–C": 1.38, "C–N": 1.38}, "neighbours": {"C1, C4, C8 and C10": "1 H at 1.08 to 1.09 Å and 2 C at 1.38 to 1.41 Å (C–C–C 119 to 122°)", "C2": "2 H at 1.09 and 1.10 Å (107° apart), 1 N at 1.45 Å and 1 C at 1.51 Å (N–C–C 110°)", "C3": "1 N at 1.38 Å and 2 C at 1.41 Å", "C5 and C7": "1 H at 1.09 to 1.10 Å, 1 O at 1.43 Å and 2 C at 1.51 to 1.54 Å", "C6": "3 C (1 at 1.40, 1 at 1.41 and 1 at 1.51 Å)", "C9": "1 H at 1.10 Å and 3 C (1 at 1.51, 1 at 1.53 and 1 at 1.54 Å)", "C11": "3 H (2 at 1.09 and 1 at 1.10 Å) and 1 C at 1.52 Å", "H1, H2, H3, H4, H5, H7, H9, H10, H11, H12, H14 and H15": "1 C at 1.08 to 1.10 Å", "H6": "1 N at 1.01 Å", "H8 and H13": "1 O at 0.98 Å, facing 1 O at 1.70 to 1.74 Å (O–H···O 157 to 173°)", "O1 and O2": "1 H at 0.98 Å and 1 C at 1.43 Å", "N": "1 H at 1.01 Å and 2 C at 1.38 and 1.45 Å (C–N–C 121°)"}, "lowest_mixture_of_other_formulas": [{"formula": "CH4", "space_group": "I-43m", "share_of_atoms": 0.345, "formation_energy_eV_per_atom": -0.258, "structure_is_from": "the Materials Project"}, {"formula": "C", "share_of_atoms": 0.31}, {"formula": "NH3·H2O", "space_group": "Pbca", "share_of_atoms": 0.241, "formation_energy_eV_per_atom": -0.675}, {"formula": "H2O", "space_group": "R-3", "share_of_atoms": 0.103, "formation_energy_eV_per_atom": -1.067, "structure_is_from": "the Materials Project"}], "energy_above_that_mixture_meV_per_atom": 141}, "structure": {"cell": {"a": 5.741, "b": 6.615, "c": 12.637, "beta": 98.27}, "sites": [["C", "2a", 0.038, 0, 0.3858], ["C", "2a", 0.0404, 0.2242, 0.1147], ["C", "2a", 0.0354, 0.608, 0.7089], ["C", "2a", 0.0976, 0.4971, 0.5322], ["C", "2a", 0.2228, 0.7517, 0.9131], ["C", "2a", 0.2471, 0.7199, 0.7186], ["C", "2a", 0.2674, 0.0691, 0.8019], ["C", "2a", 0.3113, 0.6002, 0.5428], ["C", "2a", 0.3251, 0.8429, 0.8181], ["C", "2a", 0.3826, 0.7099, 0.6355], ["C", "2a", 0.4079, 0.169, 0.7235], ["H", "2a", 0.0372, 0.4111, 0.4604], ["H", "2a", 0.1116, 0.1574, 0.0473], ["H", "2a", 0.0784, 0.0873, 0.7729], ["H", "2a", 0.119, 0.3757, 0.1281], ["H", "2a", 0.2018, 0.9156, 0.3933], ["H", "2a", 0.2565, 0.0389, 0.2235], ["H", "2a", 0.2553, 0.8517, 0.9825], ["H", "2a", 0.3, 0.31, 0.8997], ["H", "2a", 0.3803, 0.3321, 0.7236], ["H", "2a", 0.3506, 0.1158, 0.6423], ["H", "2a", 0.4212, 0.5959, 0.4801], ["H", "2a", 0.404, 0.6374, 0.2544], ["H", "2a", 0.4607, 0.587, 0.9993], ["H", "2a", 0.4508, 0.2903, 0.3558], ["H", "2a", 0.5171, 0.8337, 0.8375], ["O", "2a", 0.3187, 0.1625, 0.9048], ["O", "2a", 0.3314, 0.561, 0.9408], ["N", "2a", 0.0914, 0.0938, 0.2069]], "relaxed_in": "r²SCAN+rVV10", "before_relaxation": {"source": "a measured one from the Crystallography Open Database", "space_group": "P2_1", "cell": {"a": 5.858, "b": 6.673, "c": 12.781, "beta": 98.08}, "sites": [["C", "2a", 0.025, 0, 0.3845], ["C", "2a", 0.0317, 0.2186, 0.1159], ["C", "2a", 0.0449, 0.6072, 0.7087], ["C", "2a", 0.1081, 0.4976, 0.535], ["C", "2a", 0.2249, 0.7463, 0.9118], ["C", "2a", 0.2521, 0.7169, 0.7193], ["C", "2a", 0.2719, 0.0621, 0.8033], ["C", "2a", 0.3157, 0.5996, 0.546], ["C", "2a", 0.3279, 0.838, 0.8188], ["C", "2a", 0.3853, 0.7076, 0.6376], ["C", "2a", 0.412, 0.1629, 0.7276], ["H", "2a", 0.0575, 0.4258, 0.4718], ["H", "2a", 0.0944, 0.1563, 0.0556], ["H", "2a", 0.1042, 0.0776, 0.7762], ["H", "2a", 0.1067, 0.3507, 0.1299], ["H", "2a", 0.1664, 0.9281, 0.3923], ["H", "2a", 0.215, 0.046, 0.2231], ["H", "2a", 0.2559, 0.838, 0.974], ["H", "2a", 0.301, 0.277, 0.8993], ["H", "2a", 0.3692, 0.3047, 0.7206], ["H", "2a", 0.3812, 0.0978, 0.6583], ["H", "2a", 0.4098, 0.5956, 0.4913], ["H", "2a", 0.4235, 0.6515, 0.2452], ["H", "2a", 0.442, 0.573, 0.9901], ["H", "2a", 0.4719, 0.2773, 0.3553], ["H", "2a", 0.4993, 0.8256, 0.8352], ["O", "2a", 0.3195, 0.1536, 0.9054], ["O", "2a", 0.3303, 0.5563, 0.9388], ["N", "2a", 0.0822, 0.0922, 0.2085]]}}, "measured": ["Measured at 130 K: a = 5.858 Å, b = 6.673 Å, c = 12.781 Å and β = 98.08° (Gandhamsetty et al., Journal of the American Chemical Society, 2014; COD 4122994). The relaxed volume is 4.0% smaller. In the measured cell, the relaxed fractional coordinates put every atom but H within 0.08 Å of its measured place, and every H within 0.27 Å. A measured place of H is often rough, above all where it was found with X-rays, which hardly see H and put it too near the atom that it is bonded to."], "notes_on_the_results": {"notes": ["DFT reaches this structure both by itself and after a learned potential has taken the relaxation's first steps. No distortion of lower symmetry was looked for, except any that an order of spins or orbitals brings, so the crystal may be unstable against one.", "The strongest bonds, judged by their lengths, form separate C₁₁H₁₅O₂N groups, and the shortest contact between those is H–O at 1.70 Å. Between atoms other than H it is O–O at 2.67 Å.", "No moments survive from a start with parallel spins.", "The band gap is direct, at the zone-boundary point k = (0.5, 0, −0.5). Here k is in the reciprocal axes of the conventional cell."]}, "run_times": {"relaxation_and_ground_state": ["The learned potential PET-MAD, first guess at the structure, which DFT may not use (58 atoms): 58 s on 4 vCPUs (AMD EPYC).", "r²SCAN+rVV10 single point, 2 runs (58 atoms, 24 k-points, spin-polarised): 16 to 19 s each on 16 vCPUs (AMD EPYC).", "r²SCAN+rVV10 relaxation, 5 runs (58 atoms): from 9 s (24 k-points, 2 steps) to 39 s (24 k-points, 14 steps) on 16 vCPUs (AMD EPYC), summing to 2.0 min.", "r²SCAN+rVV10 single point with band energies, 2 runs (58 atoms, 24 k-points): 11 s (bands at 17 k-points) and 31 s (bands at 75 k-points) on 16 vCPUs (AMD EPYC).", "Together these used 57 vCPU-minutes."]}}